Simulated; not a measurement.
{"formula": "Cu2InGa2", "space_group": "P6_3/mmc", "property": "optical response and colour of a metal", "method": {"name": "r²SCAN", "program": "dft", "known_error": "In our tests on 21 metals, its reflectance near 633 nm missed the measured one by 4 percentage points in the median, but by 19 to 28 in copper, TiN and AuAl₂, and in an earlier test by 38 in VN."}, "notes": ["The spectrum is that of independent particles, without local fields or spin–orbit coupling. The free electrons' damping isn't calculated, but taken as 0.1 eV. The transitions between bands are smeared by 0.1 eV, and their lifetimes, which would smooth peaks and dips, are left out.", "A reflectance is a flat surface's at normal incidence, and the colour is that of its mirror reflection in daylight. They and ε are means over polarisations. The film is free-standing and has that mean ε, and the sunlight is AM1.5G. The sphere is far smaller than the wavelength, and a value for a range is a mean over photon energy. The dip is the lowest clear local minimum from 390 to 750 nm, and its place is only rough.", "r²SCAN puts the filled d bands of Cu too high, so any transitions from them begin too low, in a true metal by some tenths of an eV.", "The lowest plasmon is taken as the first energy at which ε₁ rises through zero with an ε₂ under 2, or under 5 if that zero is sharp. The strongest peak of energy loss can lie far higher. Over 8 eV ε₁ often grazes zero, so the plasmon can be many eV wide, and another zero could have counted. Its energy hasn't been tested against measurement."], "values": {"unscreened_plasma_energy_of_free_electrons_eV": 7.44, "least_unscreened_plasma_energy_over_polarisations_eV": 6.58, "polarisation_of_plasmon_and_onset": "across c", "lowest_plasmon_eV": 13.03, "interband_onset_eV": null, "reflectance_percent": {"450 nm": 79, "550 nm": 78, "633 nm": 74, "650 nm": 73}, "permittivity_at_633_nm": {"ε1": -20, "ε2": 29}, "dip_in_reflectance": {"wavelength_nm": 670, "reflectance_percent": 73}, "interband_ε2": {"0.5 eV": 99, "0.75 eV": 54, "1 eV": 44, "1.25 eV": 31, "1.5 eV": 27, "2 eV": 28, "3 eV": 8.1, "5 eV": 5.1}, "plasmonic_quality_−ε1/ε2_at_633_nm": 0.69, "colour_CIELAB": {"L*": 90, "a*": -2, "b*": -1, "C*": 3}, "sunlight_absorbed_by_an_opaque_piece_percent": 20, "daylight_through_a_10_nm_film_percent": 14, "width_of_hyperbolic_range_eV": 0.0, "absorption_of_a_small_sphere_in_water_um2_per_um3": {"400 to 700 nm": 8.9, "700 to 1350 nm": 2.6}, "mean_interband_ε2_from_800_to_2500_nm": 46}, "structure": {"cell": {"a": 4.032, "c": 12.079}, "sites": [["Cu", "4f", "1/3", "2/3", 0.1432], ["In", "2b", 0, 0, 0.25], ["Ga", "4f", "1/3", "2/3", 0.562]], "relaxed_in": "r²SCAN", "starting_structure": "a guess, made by putting other elements into another crystal's structure, and relaxing or resizing it with learned potentials"}, "ground_state": {"method": "r²SCAN", "program": "dft", "energy_above_hull_meV_per_atom": 62, "magnetic_order": "none"}, "notes_on_the_results": {"notes": ["The free electrons' plasma energy is 7.44 eV (7.8 across c and 6.6 along c). The plasmon is given for light polarised across c, where the crystal conducts best. With the transitions between bands, the lowest plasmon lies at 13.03 eV, where that polarisation's ε₁ rises through zero and ε₂, with the free electrons' part, is 0.63.", "Up to 8 eV, the mean ε₂ of the transitions between bands has a local peak of 6.5 at 4.6 eV. For light polarised across c, the ε₂ of the transitions between bands is already over 1 at 0.3 eV, the lowest energy that is looked at, so no onset is given. A clear window, in which it stays under 1 just above the plasmon, is looked for only where the plasmon lies under 5 eV.", "Between 0.5 and 5 eV, a small sphere of it in water absorbs with its most prominent peak at 4.32 eV, where its cross-section for each volume is 86 μm² per μm³ and ε is −3.6 + 4.6i for the polarisation that absorbs most. The sphere's plasmon needs ε₁ near −3.5 and a small ε₂."]}, "run_times": {"this_property": ["r²SCAN single point with independent-particle optics (10 atoms, 484 k-points, 131 bands, k·p interpolation between the k-points): 84 s on 4 vCPUs (AMD EPYC)."]}}